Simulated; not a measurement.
{"formula": "CaYIr4Ge4", "space_group": "P4/mmm", "property": "orbital make-up of the electronic states", "method": {"name": "r²SCAN, with Löwdin's projections of the states", "program": "our DFT code", "known_error": "In our tests on 61 crystals, our DFT code and VASP agreed within 0.05 eV on a centre and 1 point on a share nine times in ten, but another choice of orbitals often changes a share by 10 to 60% of itself, and typically moves a centre by 0.1 eV, or by 0.3 for an early metal's d and 0.7 for a metal's p."}, "notes": ["Our DFT code projects the states on free atoms' orbitals, made orthogonal by Löwdin's method, and our own script averages over energy, so counts and shares are approximate.", "A shell's centre is the mean energy of the middle 80% of its filled states, over all its element's atoms, and its marks are the means around their 10% and 90% points. Its count includes its share of the bonds, so a formally empty shell has one too.", "Energies are from the Fermi level, and states are counted down to −12 eV, or −17 for Y 4d, Ge 4s and Ge 4p. A shell may have gaps between its marks, so its centre is a mean and needn't be a level. Weight in a distant band can pull a mark far out, and the centre too.", "Densities of states are of both spins, and are converged to about 5%, except beside narrow peaks and in dips. Those at the Fermi level are averaged over about 0.1 eV, so beside a steep edge they take in its tail.", "The rest of the states lies in shells that aren't named, such as most elements' outer s, or in no orbital, as between the atoms. Most metals' empty p shells aren't projected on, so their neighbours' counts and shares take in part of that weight.", "The empty d shell of Ca is projected on for the shares, and not for the counts.", "The d shells of Ca and Y are wide enough to take in part of the neighbours' states, so their weight in the filled states and at the Fermi level can be too high.", "These states are calculated without spin–orbit coupling, which would split Ir 5d."], "structure": {"cell": {"a": 4.148, "c": 10.292}, "sites": [["Ca", "1a", 0, 0, 0], ["Y", "1d", 0.5, 0.5, 0.5], ["Ir", "4i", 0, 0.5, 0.2536], ["Ge", "2g", 0, 0, 0.3785], ["Ge", "2h", 0.5, 0.5, 0.1242]], "relaxed_in": "r²SCAN", "starting_structure": "a calculated one, made by putting other elements into a structure from the Materials Project or the Crystallography Open Database and relaxing it with the learned potential PET-OMat"}, "values": {"filled_shells": {"Y 4d": {"electrons_per_atom": 2.0, "centre_eV": -3.12, "lower_mark_eV": -8.6, "upper_mark_eV": -0.4}, "Ir 5d": {"electrons_per_atom": 8.1, "centre_eV": -3.37, "lower_mark_eV": -5.9, "upper_mark_eV": -1.4}, "Ge 4s": {"electrons_per_atom": 1.4, "centre_eV": -9.95, "lower_mark_eV": -11.7, "upper_mark_eV": -4.0}, "Ge 4p": {"electrons_per_atom": 3.0, "centre_eV": -4.44, "lower_mark_eV": -7.3, "upper_mark_eV": -1.5}}, "states_at_the_fermi_level_per_eV_per_atom": 0.31, "mean_states_per_eV_per_atom_in_ranges_from_the_fermi_level": {"−1.5 to 0 eV": 0.41, "−0.3 to 0 eV": 0.34, "0 to 0.3 eV": 0.3, "0 to 1.5 eV": 0.48}, "shares_at_the_fermi_level_percent": {"Ir 5d": 35, "Y 4d": 21, "Ge 4p": 20, "Ca 3d": 8, "Ge 4s": 3, "the rest": 12}, "states_at_the_fermi_level_per_eV_per_atom_of_its_element": {"Ca 3d": 0.26, "Y 4d": 0.67, "Ir 5d": 0.28, "Ge 4s": 0.026, "Ge 4p": 0.16}}, "ground_state": {"method": "r²SCAN", "program": "our DFT code", "energy_above_hull_meV_per_atom": 9, "magnetic_order": "none"}, "notes_on_the_results": {"notes": ["Within 1.5 eV of the Fermi level the density of states, per eV and atom and averaged over about 0.1 eV, is highest (0.82) at +1.10 eV. Within 1.5 eV of the Fermi level it is lowest (0.27) at −0.50 eV."]}, "run_times": {"this_property": ["Our DFT code, r²SCAN single point with density of states, 2 runs (10 atoms, 324 k-points, 1,792-point k-mesh for the density of states): 16 to 19 s each on 16 vCPUs (AMD EPYC).", "Of these, the runs added for the analysis of the shells (methods run: r²SCAN) used 5.1 vCPU-minutes.", "Of these, the runs added for the analysis of the Fermi level (methods run: r²SCAN) used 4.3 vCPU-minutes.", "A calculation may also rest on runs that weren't added for it."]}}